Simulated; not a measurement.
{"material": "amorphous As₄₈Ge₂₁Se₃₁", "family": "selector and phase-change alloys", "design": {"base": "As", "second": "Se", "second_percent": 31, "third": "Ge", "third_percent": 21, "fourth": null, "fourth_percent": 0}, "nominal_atomic_percent": {"As": 48.0, "Ge": 21.0, "Se": 31.0}, "method": "One cell of this glass, which learned potentials quenched from the melt and DFT then relaxed. One cell's values scatter about the glass's. The melts were cooled under a load, which was chosen to bring six trial glasses near their measured densities. So fast a quench leaves more disorder than a real glass has, and the composition may really crystallise or unmix. VASP then calculated the cells in r²SCAN+rVV10 at one k-point, without spin. A cell counts as relaxed if no force is over 0.15 eV/Å. A learned potential proposes how the ions follow a strain or a field, and directions in which it slides are pinned. That can leave one cell's modulus a fifth too high. The moduli are Voigt's averages, an upper bound. Neighbours are counted within 0.4 Å of the sum of their covalent radii but not across four-membered rings, and their means are over the atoms. The mean bond length averages each kind of bond's median. The formation energy is from the elements' crystals and molecules, whose runs had their own cutoff and k-meshes, with no correction. The electrons' responses are plain r²SCAN's. The spectrum is of independent electrons on a finer mesh, with the empty bands raised by HSE06's shift. Tauc's line is fitted where α is 100,000 to 400,000 per cm. The index is at 1550 nm, from that spectrum alone. The index leaves out the defects' absorption, below the Tauc gap or under 0.25 eV in r²SCAN. A nearly gapless cell's index can be a fifth from the others'.", "check_against_measurements": {"summary": "Against measurements on chalcogenide films and glasses, this method's mean error, and its root-mean-square error in a change, were: density 3% low and 4% (32 cases, and 1 with no value); Young's modulus 14% low and 20% (32 cases); index 7% high and 11% (18 cases); dielectric constant κ 4% high and 24% (8 cases, and 2 with no value); Tauc gap 22% low and 29% (27 cases). Over amorphous materials of all sorts, they were 1% high and 2% for 50 bond lengths, and 1% high and 13% for 53 coordination numbers. Between like materials the Tauc gap did no better than predicting no change. There were too few cases to judge dielectric constant κ. No formation energy or thermal conductivity was compared.", "properties": {"density": {"bar": "met", "least_change_taken_as_resolved": "10%"}, "Young's modulus": {"bar": "missed, with an error in a change of 20%, against a bar of 13% and 44% for predicting no change", "least_change_taken_as_resolved": "22%"}, "refractive index": {"bar": "missed, with an error in a change of 11%, against a bar of 3.5% and 22% for predicting no change", "least_change_taken_as_resolved": "13%"}, "mean bond length": {"bar": "missed, with an error in a change of 2.7% among films, against a bar of 2% and 22% for predicting no change", "least_change_taken_as_resolved": "4%"}, "mean coordination number": {"bar": "missed, with an error in a change of 13% (15% among films), against a bar of 10% and 69% for predicting no change", "least_change_taken_as_resolved": "17%"}}, "failed": {"Tauc gap, between like materials": "an error in a change of 29%, against a bar of 9% and 24% for predicting no change"}}, "atoms_in_the_cell": {"As": 48, "Ge": 21, "Se": 31}, "density_g_per_cm3": 4.575, "youngs_modulus_gpa": 23.096, "mean_coordination": 2.88, "mean_bond_length_angstrom": 2.449, "formation_energy_ev_per_atom": -0.019, "refractive_index": 3.209, "tauc_gap_ev": 1.22, "bulk_modulus_gpa": 17.722, "shear_modulus_gpa": 9.002, "hse06_gap_between_levels_at_gamma_ev": 0.829, "failures": ["It gave no response to a field. The electrons didn't reach self-consistency."], "structure_from_the_learned_potential": {"cubic_cell_side_angstrom": 13.913, "positions_angstrom": {"As": [[4.298, 10.238, 7.686], [3.292, 0.102, 1.139], [5.771, 12.02, 2.932], [7.759, 13.783, 10.412], [9.763, 1.063, 9.567], [5.548, 11.011, 5.761], [7.329, 7.981, 7.172], [9.099, 3.204, 3.345], [7.834, 10.083, 5.978], [0.424, 8.98, 10.922], [9.066, 6.939, 4.676], [4.748, 9.285, 4.194], [9.911, 4.723, 7.459], [8.036, 1.019, 12.521], [5.962, 5.588, 3.78], [0.723, 1.276, 6.593], [11.629, 3.111, 6.646], [3.257, 11.542, 10.967], [2.067, 10.046, 9.474], [0.306, 4.429, 11.888], [8.677, 11.604, 11.084], [12.562, 4.845, 5.13], [0.457, 1.041, 10.228], [6.483, 3.338, 0.182], [12.323, 12.133, 8.863], [12.134, 10.755, 13.178], [7.97, 4.753, 4.923], [8.884, 2.87, 11.09], [6.838, 9.783, 2.94], [13.239, 7.725, 9.068], [6.701, 8.257, 1.046], [5.216, 8.708, 13.038], [7.904, 11.464, 13.411], [2.492, 0.816, 11.63], [0.352, 11.764, 12.404], [4.782, 12.214, 9.147], [5.483, 11.165, 12.776], [10.343, 6.86, 2.587], [11.034, 6.529, 6.185], [5.794, 8.721, 8.949], [7.37, 8.52, 11.716], [1.878, 0.07, 8.446], [8.659, 9.135, 13.747], [8.509, 11.591, 7.783], [12.788, 13.215, 11.066], [0.718, 6.4, 13.392], [1.602, 5.581, 10.092], [2.198, 7.421, 11.655]], "Ge": [[9.843, 2.008, 5.4], [5.628, 7.383, 5.465], [4.32, 11.814, 0.94], [8.46, 1.518, 7.462], [13.865, 9.501, 5.784], [10.076, 6.688, 10.551], [0.571, 10.171, 2.093], [9.444, 13.233, 2.861], [2.61, 1.369, 4.902], [10.838, 4.999, 13.661], [11.659, 12.026, 1.276], [3.457, 4.194, 0.374], [0.761, 11.806, 8.265], [11.129, 4.653, 3.197], [6.862, 10.877, 9.516], [3.065, 2.671, 8.811], [4.811, 2.742, 7.045], [4.339, 4.5, 5.327], [1.342, 13.711, 13.598], [11.867, 9.695, 8.589], [1.815, 2.838, 12.915]], "Se": [[11.172, 4.897, 9.482], [7.844, 6.175, 11.224], [8.909, 5.732, 0.965], [1.2, 11.494, 5.945], [9.819, 8.857, 9.522], [10.75, 0.29, 1.111], [2.705, 9.996, 0.983], [0.18, 1.742, 0.423], [2.226, 5.962, 1.318], [6.827, 3.096, 8.222], [2.503, 13.452, 3.344], [1.143, 3.444, 7.522], [12.549, 4.456, 1.283], [0.762, 7.746, 7.181], [7.281, 13.437, 6.841], [5.709, 1.623, 12.594], [13.63, 12.317, 2.565], [12.93, 9.04, 0.686], [10.524, 13.695, 4.923], [11.514, 6.96, 12.422], [3.701, 6.444, 6.537], [0.529, 8.451, 3.761], [9.99, 10.929, 2.607], [7.216, 13.845, 2.269], [4.849, 3.064, 1.956], [4.745, 0.78, 5.749], [3.748, 4.54, 10.149], [5.304, 5.228, 13.179], [2.491, 3.599, 4.042], [10.828, 2.934, 12.519], [11.571, 9.977, 6.212]]}}, "structure_relaxed_by_dft": {"cubic_cell_side_angstrom": 14.006, "positions_angstrom": {"As": [[4.354, 10.239, 7.637], [3.361, 0.013, 1.125], [5.783, 12.089, 2.97], [7.793, 13.842, 10.408], [9.849, 1.016, 9.594], [5.705, 11.039, 5.771], [7.435, 8.023, 7.172], [9.153, 3.183, 3.358], [7.995, 10.125, 5.986], [0.553, 9.156, 11.093], [9.117, 6.936, 4.626], [4.809, 9.354, 4.23], [10.011, 4.831, 7.423], [8.066, 1.029, 12.517], [5.981, 5.604, 3.779], [0.8, 1.166, 6.622], [11.744, 3.187, 6.618], [3.269, 12.229, 10.688], [2.187, 10.266, 9.609], [0.265, 4.564, 12.146], [8.626, 11.639, 11.171], [12.672, 4.872, 5.05], [0.333, 1.09, 10.366], [6.483, 3.196, 0.269], [12.394, 12.179, 8.992], [12.248, 10.867, 13.3], [7.998, 4.748, 4.909], [8.944, 2.865, 11.051], [6.887, 9.838, 2.964], [13.44, 7.864, 9.274], [6.785, 8.285, 1.109], [5.227, 8.544, 13.212], [7.684, 11.527, 13.437], [2.359, 0.981, 11.793], [0.384, 11.875, 12.529], [4.938, 12.367, 8.872], [5.302, 11.03, 12.798], [10.37, 6.884, 2.532], [11.164, 6.6, 6.075], [5.875, 8.786, 8.936], [7.333, 8.513, 11.825], [1.86, 14.002, 8.755], [8.638, 9.262, 13.824], [8.614, 11.656, 7.811], [12.839, 13.276, 11.205], [0.781, 6.569, 13.554], [1.543, 5.554, 10.246], [2.27, 7.439, 11.727]], "Ge": [[9.955, 2.048, 5.402], [5.696, 7.423, 5.474], [4.3, 11.756, 0.954], [8.585, 1.505, 7.46], [13.984, 9.604, 5.9], [10.112, 6.756, 10.607], [0.531, 10.248, 2.184], [9.484, 13.36, 2.828], [2.685, 1.346, 4.939], [10.862, 5.054, 13.668], [11.759, 12.154, 1.294], [3.46, 4.217, 0.496], [0.745, 11.862, 8.374], [11.171, 4.66, 3.129], [6.9, 10.966, 9.486], [3.157, 2.625, 8.827], [4.93, 2.764, 7.079], [4.379, 4.522, 5.377], [1.322, 13.83, 13.779], [11.951, 9.739, 8.754], [1.746, 2.944, 13.16]], "Se": [[11.259, 5.032, 9.462], [7.9, 6.188, 11.322], [8.923, 5.791, 0.898], [1.199, 11.62, 6.037], [9.832, 8.877, 9.51], [10.804, 0.315, 1.074], [2.624, 9.989, 1.014], [0.174, 1.757, 0.583], [2.233, 6.03, 1.397], [6.947, 3.075, 8.275], [2.584, 13.52, 3.366], [1.174, 3.299, 7.619], [12.593, 4.476, 1.187], [0.852, 7.916, 7.349], [7.448, 13.506, 6.778], [5.721, 1.535, 12.675], [13.711, 12.412, 2.645], [12.941, 9.153, 0.798], [10.677, 13.856, 4.844], [11.575, 7.032, 12.464], [3.756, 6.498, 6.562], [0.531, 8.534, 3.867], [10.047, 11.051, 2.566], [7.242, 13.966, 2.317], [4.842, 2.985, 2.047], [4.861, 0.822, 5.741], [3.694, 4.485, 10.27], [5.365, 5.134, 13.362], [2.492, 3.598, 4.148], [10.848, 2.977, 12.532], [11.703, 10.09, 6.377]]}}, "run_times": ["melt and quench on a learned NEP in LAMMPS, and an anneal on PET-MAD-S 1.6, 6 runs (100 atoms): 746 to 902 s each on 4 vCPUs (Intel Xeon).", "r²SCAN+rVV10 relaxation in VASP, 6 runs (100 atoms): 450 to 1,172 s each on 16 vCPUs (AMD EPYC, Intel Xeon).", "r²SCAN response to a field in VASP, with no result, 2 runs: 72 to 6,578 s each on 16 vCPUs (AMD EPYC, Intel Xeon).", "r²SCAN+rVV10 elastic constants in VASP, 6 runs (100 atoms): 652 to 1,337 s each on 16 vCPUs (AMD EPYC, Intel Xeon).", "HSE06 levels in VASP, 4 runs (100 atoms): 114 to 242 s each on 16 vCPUs (AMD EPYC, Intel Xeon).", "r²SCAN optical spectrum in VASP, 4 runs (100 atoms): 353 to 614 s each on 16 vCPUs (AMD EPYC, Intel Xeon).", "r²SCAN response to a field in VASP, 2 runs (100 atoms): 2,448 to 4,085 s each on 16 vCPUs (AMD EPYC).", "r²SCAN+rVV10 force constants in VASP, 2 runs (100 atoms): 426 to 933 s each on 16 vCPUs (AMD EPYC, Intel Xeon)."]}